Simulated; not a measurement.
{"formula": "MgRh4Sn3", "space_group": "I4/mmm", "property": "relaxed structure and formation energy", "method": {"name": "r²SCAN", "program": "dft", "known_error": "On alloys and other crystals with few anions or none in our tests, it missed measured formation enthalpies by 0.05 eV per atom and volumes by 1.5% on average. Its competing phases and elements may have used any of our builds. Put on one zero, their energies agreed within 0.13 meV per atom in nine of ten, but about one magnetic run in fifty ended in another state."}, "notes": ["A learned potential took the relaxation's first steps, and DFT finished it. No distortion of lower symmetry was looked for, except any that an order of spins or orbitals brings, so the crystal may be unstable against one.", "The values with spin–orbit coupling rest on a further run, with no atom moved. All the others leave it out.", "The hull is built from a list of measured and predicted phases of these elements, in the same method. Most of those were relaxed by a learned potential and then loosely by DFT, which in a few left the potential's cell as it was.", "In our tests the cohesive energies of 22 transition metals missed by 0.4 eV per atom on average, and a compound carries its elements' errors in proportion.", "The states at the Fermi level are averaged over about 0.1 eV.", "A label such as Sn1 counts that element's sites, in the structure's order.", "The formation energy is relative to hcp Mg, fcc Rh and grey Sn.", "Our list of phases has no other structure of this formula, so none was compared.", "r²SCAN puts grey tin, the reference for Sn, about 0.1 eV per atom too far below white tin, the metal (against the real difference in Mehl et al., arXiv:2010.07168). So a metal's formation energy can be about 0.1 eV too high for each Sn atom, as our fit to measured intermetallics also finds, with a wide scatter. That changes its energy above the hull only where elemental Sn is a competing phase."], "values": {"formation_energy_eV_per_atom": -0.48, "energy_above_hull_meV_per_atom": 98, "cohesive_energy_eV_per_atom": 4.64, "band_gap_eV": 0.0, "states_at_fermi_level_per_eV_per_atom": 0.44, "unenhanced_sommerfeld_coefficient_mJ_per_K2_per_mol_of_atoms": 1.05, "density_g_per_cm3": 10.1, "volume_Å3_per_atom": 16.28, "magnetic_order": "none", "formation_energy_with_spin_orbit_eV_per_atom": -0.475, "band_gap_with_spin_orbit_eV": 0.0, "states_at_fermi_level_with_spin_orbit_per_eV_per_atom": 0.44, "dimensions_of_bonding": 3, "is_polar": false, "nearest_neighbours_Å": {"Rh–Sn": 2.73, "Mg–Rh": 2.79}, "neighbours": {"Mg": "8 Rh at 2.79 Å and 4 Sn at 3.08 Å [2 more Sn at 3.40 Å]", "Rh": "6 Sn (2 at 2.73 and 4 at 2.79 Å), 2 Mg at 2.79 Å and 4 Rh at 3.08 Å", "Sn1": "8 Rh at 2.79 Å and 4 Mg at 3.08 Å", "Sn2": "8 Rh (4 at 2.73 and 4 at 2.79 Å) and 4 Sn at 3.08 Å"}, "lowest_mixture_of_other_formulas": [{"formula": "RhSn", "space_group": "Pnma", "share_of_atoms": 0.5, "formation_energy_eV_per_atom": -0.488, "structure_is_by_analogy": true}, {"formula": "MgRh2Sn", "space_group": "Fm-3m", "share_of_atoms": 0.5, "formation_energy_eV_per_atom": -0.668, "structure_is_from": "the Materials Project"}], "energy_above_that_mixture_meV_per_atom": 98}, "structure": {"cell": {"a": 4.35, "c": 13.765}, "sites": [["Mg", "2a", 0, 0, 0], ["Rh", "8g", 0, 0.5, 0.1264], ["Sn", "2b", 0, 0, 0.5], ["Sn", "4e", 0, 0, 0.2467]], "relaxed_in": "r²SCAN", "before_relaxation": {"source": "a calculated one from the Alexandria database", "space_group": "I4/mmm", "cell": {"a": 4.394, "c": 13.87}, "sites": [["Mg", "2a", 0, 0, 0], ["Rh", "8g", 0, 0.5, 0.1255], ["Sn", "2b", 0, 0, 0.5], ["Sn", "4e", 0, 0, 0.2465]]}}, "notes_on_the_results": {"notes": ["The RhSn in the mixture lies 27 meV per atom below a measured form, which is in space group P2_13 (COD 1538742).", "No lower state came from starting with parallel spins."]}, "run_times": {"relaxation_and_ground_state": ["The learned potential PET-MAD, first guess at the structure, which DFT may not use (8 atoms): 11 s on 4 vCPUs (AMD EPYC).", "r²SCAN single point, 5 runs (8 atoms): from 9 s (243 k-points, light settings) to 19 s (800 k-points) on 4 vCPUs (Intel Xeon), summing to 68 s.", "r²SCAN relaxation (8 atoms, 288 k-points, 6 steps): 18 s on 4 vCPUs (Intel Xeon).", "r²SCAN single point with band energies (8 atoms, 400 k-points, bands at 172 k-points): 25 s on 4 vCPUs (Intel Xeon).", "r²SCAN single point with density of states (8 atoms, 147 k-points, 1,176-point k-mesh for the density of states): 19 s on 4 vCPUs (Intel Xeon).", "r²SCAN+SOC single point with density of states (8 atoms, 147 k-points, 1,176-point k-mesh for the density of states): 21 s on 16 vCPUs (Intel Xeon).", "Together these used 15 vCPU-minutes."]}}